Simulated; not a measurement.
{"formula": "Mg6InGa6", "space_group": "Immm", "property": "optical response and colour of a metal", "method": {"name": "r²SCAN", "program": "dft", "known_error": "In our tests on 21 metals, its reflectance near 633 nm missed the measured one by 4 percentage points in the median, but by 19 to 28 in copper, TiN and AuAl₂, and in an earlier test by 38 in VN."}, "notes": ["The spectrum is that of independent particles, without local fields or spin–orbit coupling. The free electrons' damping isn't calculated, but taken as 0.1 eV. The transitions between bands are smeared by 0.1 eV, and their lifetimes, which would smooth peaks and dips, are left out.", "A reflectance is a flat surface's at normal incidence, and the colour is that of its mirror reflection in daylight. They and ε are means over polarisations. The film is free-standing and has that mean ε, and the sunlight is AM1.5G. The sphere is far smaller than the wavelength, and a value for a range is a mean over photon energy.", "The lowest plasmon is taken as the first energy at which ε₁ rises through zero with an ε₂ under 2, or under 5 if that zero is sharp. The strongest peak of energy loss can lie far higher. Over 8 eV ε₁ often grazes zero, so the plasmon can be many eV wide, and another zero could have counted. Its energy hasn't been tested against measurement."], "structure": {"cell": {"a": 5.517, "b": 9.588, "c": 9.802}, "sites": [["Mg", "4g", 0, 0.3402, 0], ["Mg", "4h", 0, 0.3241, 0.5], ["Mg", "4i", 0, 0, 0.3476], ["In", "2a", 0, 0, 0], ["Ga", "4j", 0.5, 0, 0.2418], ["Ga", "8k", 0.25, 0.25, 0.25]], "relaxed_in": "r²SCAN", "starting_structure": "a calculated one from the Alexandria database"}, "values": {"unscreened_plasma_energy_of_free_electrons_eV": 7.35, "least_unscreened_plasma_energy_over_polarisations_eV": 5.78, "polarisation_of_plasmon_and_onset": "along a", "lowest_plasmon_eV": 12.7, "interband_onset_eV": null, "reflectance_percent": {"450 nm": 81, "550 nm": 83, "633 nm": 86, "650 nm": 87}, "permittivity_at_633_nm": {"ε1": -32, "ε2": 15}, "interband_ε2": {"0.5 eV": 197, "0.75 eV": 101, "1 eV": 58, "1.25 eV": 41, "1.5 eV": 27, "2 eV": 14, "3 eV": 7.7, "5 eV": 1.6}, "plasmonic_quality_−ε1/ε2_at_633_nm": 2.1, "colour_CIELAB": {"L*": 93, "a*": 1, "b*": 1, "C*": 2}, "sunlight_absorbed_by_an_opaque_piece_percent": 14, "daylight_through_a_10_nm_film_percent": 17, "width_of_hyperbolic_range_eV": 0.0, "absorption_of_a_small_sphere_in_water_um2_per_um3": {"400 to 700 nm": 6.6, "700 to 1350 nm": 1.2}, "mean_interband_ε2_from_800_to_2500_nm": 73}, "ground_state": {"method": "r²SCAN", "program": "dft", "energy_above_hull_meV_per_atom": 103, "magnetic_order": "none"}, "notes_on_the_results": {"notes": ["The free electrons' plasma energy is 7.35 eV (8.2 along a, 7.8 along b and 5.8 along c). The plasmon is given for light polarised along a, where the crystal conducts best. With the transitions between bands, the lowest plasmon lies at 12.70 eV, where that polarisation's ε₁ rises through zero and ε₂, with the free electrons' part, is 0.07.", "For light polarised along a, the ε₂ of the transitions between bands is already over 1 at 0.3 eV, the lowest energy that is looked at, so no onset is given. A clear window, in which it stays under 1 just above the plasmon, is looked for only where the plasmon lies under 5 eV.", "At 633 nm, depending on the polarisation, it reflects 89% along a, 89% along b and 80% along c, a contrast of 9 points.", "The absorption of a small sphere of it in water has no strong, clear peak between 0.5 and 5 eV, but rises to 83 μm² per μm³ by 5 eV. The sphere's plasmon needs ε₁ near −3.5 and a small ε₂."]}, "run_times": {"this_property": ["r²SCAN single point with independent-particle optics (13 atoms, 256 k-points, 128-point k-mesh for the optics, 153 bands, k·p interpolation between the k-points): 3.1 min on 4 vCPUs (AMD EPYC)."]}}